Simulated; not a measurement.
{"material": "Zn(0001) on SnO₂(101) (rutile structure)", "family": "metal films on ceramics with which they would react", "design": {"metal": "Zn(0001)", "substrate": "SnO2(101)"}, "interface": "Zn(0001) on SnO₂(101) (rutile structure)", "metal_structure": "hcp", "model": "A clean film on a clean face, at 0 K. It is strained to a common cell with at least six of its atoms to a layer, and never to a smaller one or a multiple of that, even where the two lattices match, so it usually meets the face at many different sites. The work of adhesion is the work to part them, or twice the metal's surface energy if that is less. The contact angle follows from it by the Young–Dupré equation.", "method": "r²SCAN+rVV10 with PAW at 450 eV, in the DFT code. The learned potential PET-MAD searched for the face's reconstruction and the film's placing, and DFT relaxed the lowest that it found, with the ceramic's lower half held and the film's outer layers rigid. There is no dipole correction. Each material's crystal and surface energy, and an insulator's band edges, were calculated once beforehand, and aren't among this design's timed runs.", "check_against_measurements": {"summary": "This method failed its check. On 45 pairs that would react, changes in the work of adhesion were 1.3 J/m² from those of liquid drops, mostly read at second hand, where 0.45 was allowed and predicting none gives 0.94. Under half of the large changes had the right sign. The drops' works were divided by 0.78, for temperature. A real drop lies on the products of its reaction, while this film lies on the unreacted crystal. The angle was not scored, and the height and any barrier are unchecked.", "properties": {}}, "warnings": ["A barrier below about 1 eV may be no barrier at all, since r²SCAN's Fermi level stops near its own conduction edge, which lies up to 0.8 eV below HSE06's."], "caution": "Some of these results are doubtful; see the notes after them.", "work_of_adhesion_J_per_m2": 1.12, "work_to_part_J_per_m2": 1.12, "work_to_part_before_sides_relax_J_per_m2": 2.01, "work_to_part_by_PET_MAD_J_per_m2": 0.94, "given_back_as_sides_relax_J_per_m2": {"film": 0.53, "ceramic": 0.36}, "contact_angle_degrees": 21, "metal_surface_energy_J_per_m2": 0.58, "ceramic_surface_energy_mean_of_both_faces_J_per_m2": 1.94, "first_layer_above_highest_ceramic_atom_angstrom": 2.27, "first_layer_to_nearest_ceramic_atom": {"Zn–O": {"least_angstrom": 1.93, "mean_angstrom": 2.86, "film_atoms": 14, "film_atoms_near_the_least": 6, "near_means_within_angstrom": 0.35}, "Zn–Sn": {"least_angstrom": 2.77, "mean_angstrom": 3.63, "film_atoms": 14, "film_atoms_near_the_least": 1, "near_means_within_angstrom": 0.35}}, "in_the_top_angstrom_of_a_cell_of_the_bare_face": "2 O and 2 Sn", "area_angstrom2": 81.5, "film_principal_strains": [0.0468, -0.063], "angle_as_laid_between_film_shortest_in_plane_bond_and_face_shortest_repeat_degrees": 27.3, "k_mesh": [5, 2, 1], "electron_barrier_with_HSE06_edges_eV": -0.3, "ceramic_HSE06_gap_on_its_mesh_eV": 2.92, "barrier_range_over_the_middle_atoms_eV": 0.49, "barrier_definition": "The bulk's HSE06 conduction edge, lined up on the electrostatic potential at the slab's middle atoms, less the slab's r²SCAN+rVV10 Fermi level. The range is the span of those atoms' line-ups. That span is between single sites of a thin, relaxed slab, and isn't the mean's error. In 173 test designs the innermost atoms alone moved the mean by at most about 0.25 eV.", "bulk_HSE06_and_r2SCAN_edges_seconds_on_16_CPUs": 33, "structure_relaxed_by_PET_MAD": {"cell_angstrom": [[0.0, 4.746, 0.0], [-17.168, 0.0, 0.0], [0.0, 0.0, 30.641]], "elements": ["O", "O", "O", "O", "O", "O", "Sn", "Sn", "Sn", "Sn", "Sn", "Sn", "O", "O", "O", "O", "O", "O", "O", "O", "O", "O", "O", "O", "Sn", "Sn", "Sn", "Sn", "Sn", "Sn", "O", "O", "O", "O", "O", "O", "O", "O", "O", "O", "O", "O", "Sn", "Sn", "Sn", "Sn", "Sn", "Sn", "O", "O", "O", "O", "O", "O", "O", "O", "O", "O", "O", "O", "Sn", "Sn", "Sn", "Sn", "Sn", "Sn", "O", "O", "O", "O", "O", "O", "Zn", "Zn", "Zn", "Zn", "Zn", "Zn", "Zn", "Zn", "Zn", "Zn", "Zn", "Zn", "Zn", "Zn", "Zn", "Zn", "Zn", "Zn", "Zn", "Zn", "Zn", "Zn", "Zn", "Zn", "Zn", "Zn", "Zn", "Zn", "Zn", "Zn", "Zn", "Zn", "Zn", "Zn", "Zn", "Zn", "Zn", "Zn", "Zn", "Zn", "Zn", "Zn", "Zn", "Zn", "Zn", "Zn", "Zn", "Zn", "Zn", "Zn", "Zn", "Zn", "Zn", "Zn", "Zn", "Zn"], "positions_angstrom": [[-4.739, 3.252, 5.5], [-10.462, 3.252, 5.5], [-16.184, 3.252, 5.5], [-1.878, 3.865, 5.5], [-7.601, 3.865, 5.5], [-13.323, 3.865, 5.5], [-0.64, 2.555, 6.372], [-6.362, 2.555, 6.372], [-12.085, 2.555, 6.372], [-3.501, 4.562, 6.372], [-9.223, 4.562, 6.372], [-14.946, 4.562, 6.372], [-2.35, 1.464, 7.063], [-8.072, 1.464, 7.063], [-13.795, 1.464, 7.063], [-5.211, 0.908, 7.063], [-10.933, 0.908, 7.063], [-16.656, 0.908, 7.063], [-0.832, 3.292, 8.25], [-6.555, 3.292, 8.25], [-12.278, 3.292, 8.25], [-3.694, 3.826, 8.251], [-9.416, 3.826, 8.251], [-15.139, 3.826, 8.251], [-2.504, 2.327, 8.975], [-8.227, 2.327, 8.975], [-13.949, 2.327, 8.975], [-5.366, 0.045, 8.975], [-11.088, 0.045, 8.975], [-16.811, 0.045, 8.975], [-1.295, 0.922, 9.797], [-7.017, 0.922, 9.797], [-12.74, 0.922, 9.797], [-4.156, 1.451, 9.797], [-9.879, 1.451, 9.797], [-15.601, 1.451, 9.797], [-5.476, 3.852, 10.862], [-11.176, 3.863, 10.87], [-16.905, 3.875, 10.87], [-2.607, 3.284, 10.84], [-8.325, 3.252, 10.87], [-14.062, 3.237, 10.872], [-4.279, 2.408, 11.616], [-10.007, 2.391, 11.62], [-15.788, 2.377, 11.65], [-1.41, 4.747, 11.66], [-7.149, 4.711, 11.63], [-12.886, 4.702, 11.597], [-0.202, 1.429, 12.593], [-5.944, 1.419, 12.438], [-11.657, 1.432, 12.399], [-3.114, 0.933, 12.4], [-8.799, 0.926, 12.453], [-14.485, 0.95, 12.409], [-4.476, 3.249, 13.573], [-10.138, 3.234, 13.6], [-15.787, 3.238, 13.555], [-1.665, 3.762, 13.474], [-7.313, 3.8, 13.588], [-12.964, 3.892, 13.589], [-0.401, 2.396, 14.504], [-6.152, 2.22, 14.27], [-11.889, 2.261, 14.202], [-3.306, 0.059, 14.196], [-9.012, 0.088, 14.27], [-14.737, 0.094, 14.196], [-2.053, 1.216, 15.228], [-7.719, 1.346, 15.265], [-13.474, 1.468, 15.177], [-4.879, 0.894, 15.217], [-10.674, 0.886, 15.158], [-16.225, 0.81, 15.264], [-1.899, 0.847, 17.162], [-0.672, 3.284, 17.102], [-4.569, 0.91, 17.256], [-3.145, 3.424, 17.856], [-7.106, 0.955, 17.19], [-5.674, 3.259, 17.917], [-9.271, 0.879, 18.415], [-8.169, 3.311, 18.069], [-11.246, 0.524, 17.005], [-10.741, 3.011, 18.146], [-13.726, 1.758, 17.099], [-13.138, 4.055, 18.125], [-16.451, 0.776, 17.205], [-15.557, 3.211, 18.172], [-2.955, 1.394, 19.526], [-1.793, 3.811, 20.298], [-5.374, 1.666, 20.341], [-4.226, 4.022, 20.368], [-7.882, 1.7, 20.424], [-6.699, 4.074, 20.341], [-10.444, 1.694, 20.593], [-9.218, 4.041, 20.484], [-12.594, 1.545, 19.423], [-11.79, 4.045, 20.494], [-15.019, 0.867, 19.394], [-14.225, 3.184, 20.483], [-0.365, 1.69, 19.56], [-16.581, 4.072, 20.556], [-1.842, 0.895, 22.77], [-0.616, 3.268, 22.77], [-4.295, 0.895, 22.77], [-3.068, 3.268, 22.77], [-6.747, 0.895, 22.77], [-5.521, 3.268, 22.77], [-9.2, 0.895, 22.77], [-7.973, 3.268, 22.77], [-11.652, 0.895, 22.77], [-10.426, 3.268, 22.77], [-14.105, 0.895, 22.77], [-12.878, 3.268, 22.77], [-16.557, 0.895, 22.77], [-15.331, 3.268, 22.77], [-3.068, 1.686, 25.141], [-1.842, 4.059, 25.141], [-5.521, 1.686, 25.141], [-4.294, 4.059, 25.141], [-7.973, 1.686, 25.141], [-6.747, 4.059, 25.141], [-10.426, 1.686, 25.141], [-9.2, 4.059, 25.141], [-12.878, 1.686, 25.141], [-11.652, 4.059, 25.141], [-15.331, 1.686, 25.141], [-14.105, 4.059, 25.141], [-0.616, 1.686, 25.141], [-16.557, 4.059, 25.141]]}, "structure_relaxed_by_DFT": {"cell_angstrom": [[0.0, 4.746, 0.0], [-17.168, 0.0, 0.0], [0.0, 0.0, 30.641]], "elements": ["O", "O", "O", "O", "O", "O", "Sn", "Sn", "Sn", "Sn", "Sn", "Sn", "O", "O", "O", "O", "O", "O", "O", "O", "O", "O", "O", "O", "Sn", "Sn", "Sn", "Sn", "Sn", "Sn", "O", "O", "O", "O", "O", "O", "O", "O", "O", "O", "O", "O", "Sn", "Sn", "Sn", "Sn", "Sn", "Sn", "O", "O", "O", "O", "O", "O", "O", "O", "O", "O", "O", "O", "Sn", "Sn", "Sn", "Sn", "Sn", "Sn", "O", "O", "O", "O", "O", "O", "Zn", "Zn", "Zn", "Zn", "Zn", "Zn", "Zn", "Zn", "Zn", "Zn", "Zn", "Zn", "Zn", "Zn", "Zn", "Zn", "Zn", "Zn", "Zn", "Zn", "Zn", "Zn", "Zn", "Zn", "Zn", "Zn", "Zn", "Zn", "Zn", "Zn", "Zn", "Zn", "Zn", "Zn", "Zn", "Zn", "Zn", "Zn", "Zn", "Zn", "Zn", "Zn", "Zn", "Zn", "Zn", "Zn", "Zn", "Zn", "Zn", "Zn", "Zn", "Zn", "Zn", "Zn", "Zn", "Zn"], "positions_angstrom": [[-4.739, 3.252, 5.5], [-10.462, 3.252, 5.5], [-16.184, 3.252, 5.5], [-1.878, 3.865, 5.5], [-7.601, 3.865, 5.5], [-13.323, 3.865, 5.5], [-0.64, 2.555, 6.372], [-6.362, 2.555, 6.372], [-12.085, 2.555, 6.372], [-3.501, 4.562, 6.372], [-9.223, 4.562, 6.372], [-14.946, 4.562, 6.372], [-2.35, 1.464, 7.063], [-8.072, 1.464, 7.063], [-13.795, 1.464, 7.063], [-5.211, 0.908, 7.063], [-10.933, 0.908, 7.063], [-16.656, 0.908, 7.063], [-0.832, 3.292, 8.25], [-6.555, 3.292, 8.25], [-12.278, 3.292, 8.25], [-3.694, 3.826, 8.251], [-9.416, 3.826, 8.251], [-15.139, 3.826, 8.251], [-2.504, 2.327, 8.975], [-8.227, 2.327, 8.975], [-13.949, 2.327, 8.975], [-5.366, 0.045, 8.975], [-11.088, 0.045, 8.975], [-16.811, 0.045, 8.975], [-1.295, 0.922, 9.797], [-7.017, 0.922, 9.797], [-12.74, 0.922, 9.797], [-4.156, 1.451, 9.797], [-9.879, 1.451, 9.797], [-15.601, 1.451, 9.797], [-5.473, 3.842, 10.84], [-11.176, 3.851, 10.845], [-16.907, 3.857, 10.845], [-2.607, 3.288, 10.818], [-8.326, 3.264, 10.846], [-14.06, 3.254, 10.849], [-4.271, 2.406, 11.627], [-9.994, 2.387, 11.643], [-15.769, 2.38, 11.652], [-1.401, 4.739, 11.657], [-7.14, 4.71, 11.649], [-12.868, 4.709, 11.613], [-0.204, 1.427, 12.556], [-5.926, 1.418, 12.444], [-11.671, 1.447, 12.42], [-3.098, 0.928, 12.396], [-8.785, 0.931, 12.482], [-14.511, 0.931, 12.398], [-4.438, 3.248, 13.547], [-10.127, 3.266, 13.55], [-15.808, 3.245, 13.534], [-1.648, 3.74, 13.442], [-7.274, 3.793, 13.553], [-12.985, 3.871, 13.547], [-0.4, 2.384, 14.468], [-6.118, 2.244, 14.288], [-11.853, 2.316, 14.239], [-3.28, 0.039, 14.195], [-8.964, 0.057, 14.315], [-14.726, 0.069, 14.196], [-2.004, 1.201, 15.182], [-7.667, 1.351, 15.269], [-13.465, 1.425, 15.134], [-4.835, 0.896, 15.181], [-10.641, 0.926, 15.143], [-16.228, 0.846, 15.214], [-1.924, 0.918, 17.15], [-0.703, 3.322, 17.061], [-4.546, 0.938, 17.211], [-3.17, 3.421, 17.736], [-7.077, 0.927, 17.174], [-5.696, 3.263, 17.786], [-9.335, 0.846, 18.326], [-8.181, 3.293, 17.969], [-11.348, 0.489, 16.885], [-10.713, 3.04, 17.986], [-13.889, 1.733, 16.998], [-13.178, 3.986, 18.006], [-16.48, 0.805, 17.154], [-15.622, 3.192, 18.167], [-2.96, 1.474, 19.518], [-1.769, 3.883, 20.183], [-5.39, 1.659, 20.283], [-4.223, 4.008, 20.228], [-7.896, 1.712, 20.323], [-6.701, 4.074, 20.268], [-10.467, 1.719, 20.532], [-9.232, 4.059, 20.427], [-12.5, 1.545, 19.139], [-11.818, 4.077, 20.412], [-14.963, 0.804, 19.289], [-14.192, 3.062, 20.418], [-0.362, 1.662, 19.525], [-16.543, 4.059, 20.505], [-1.84, 0.9, 22.714], [-0.614, 3.273, 22.714], [-4.292, 0.9, 22.714], [-3.066, 3.273, 22.714], [-6.745, 0.9, 22.714], [-5.519, 3.273, 22.714], [-9.197, 0.9, 22.714], [-7.971, 3.273, 22.714], [-11.65, 0.9, 22.714], [-10.424, 3.273, 22.714], [-14.102, 0.9, 22.714], [-12.876, 3.273, 22.714], [-16.555, 0.9, 22.714], [-15.329, 3.273, 22.714], [-3.066, 1.691, 25.084], [-1.84, 4.064, 25.084], [-5.519, 1.691, 25.084], [-4.292, 4.064, 25.084], [-7.971, 1.691, 25.084], [-6.745, 4.064, 25.084], [-10.424, 1.691, 25.084], [-9.197, 4.064, 25.084], [-12.876, 1.691, 25.084], [-11.65, 4.064, 25.084], [-15.329, 1.691, 25.084], [-14.102, 4.064, 25.084], [-0.614, 1.691, 25.084], [-16.555, 4.064, 25.084]]}, "notes_on_the_results": {"known_limit": "The size of a negative barrier is unsure. Such a value says only that this method finds no barrier, with r²SCAN+rVV10's Fermi level above even HSE06's bulk conduction edge. Electrons can then enter the ceramic and bend its bands over 1 to 3 nm, so the value depends on the depth at which it's read, which here is the middle of a thin slab. On TiO₂ and titanates, and less so on NaTaO₃ and WO₃, a negative value may come more from the line-up than from bending, as it depends on which atoms place the edge. Which atoms place the edge correctly wasn't established.", "warnings": ["By PET-MAD's energies of known phases, these two would react, by 0.21 eV an atom. This is their contact before any new phase has grown."]}, "run_times": ["search of a film's placings with PET-MAD (128 atoms): 214 s on 16 vCPUs (AMD EPYC).", "r²SCAN+rVV10 relaxation of a slab, 5 runs (56 to 128 atoms): 69 to 1,732 s each on 16 vCPUs (Intel Xeon).", "r²SCAN+rVV10 levels of a slab (128 atoms): 192 s on 16 vCPUs (Intel Xeon)."]}